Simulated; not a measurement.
{"formula": "AgRhSnS3", "space_group": "Cmcm", "property": "electric field gradients and quadrupole couplings", "method": {"name": "r²SCAN", "program": "dft", "known_error": "In our tests on 74 crystals, 83 quadrupole couplings of various elements lay typically 10% from the measured ones, and within 25% four times in five, though small ones can be far off."}, "notes": ["The gradients are for atoms at rest. Vzz is the tensor's principal value of largest size. A coupling is the size of eQVzz/h, for the isotope's tabulated quadrupole moment Q (Stone, IAEA, INDC(NDS)-0833, 2021). A site's number counts its element's sites in the structure's order.", "Spin–orbit coupling is left out, which can move the gradients at and beside Sn. In our tests it moved some heavy elements' by next to nothing, and Bi's in Bi₂Se₃ by over half.", "The remaining notes are on the crystal's structure and ground state.", "r²SCAN puts Cu's and Ag's filled d levels too high, so such a compound's gap is typically 0.6 to 1.1 eV too narrow, and can close."], "caution": "Some of these results are doubtful; see the notes after them.", "structure": {"cell": {"a": 3.597, "b": 15.237, "c": 9.158}, "sites": [["Ag", "4c", 0, 0.3072, 0.25], ["Rh", "4a", 0, 0, 0], ["Sn", "4c", 0, 0.6631, 0.25], ["S", "4c", 0, 0.0427, 0.25], ["S", "8f", 0, 0.3975, 0.0247]], "relaxed_in": "r²SCAN", "starting_structure": "a calculated one from the Open Quantum Materials Database"}, "values": {"sites": {"Ag": {"Vzz_1e21_V_per_m2": -11.4, "asymmetry": 0.74}, "Rh": {"Vzz_1e21_V_per_m2": 5.72, "asymmetry": 0.62}, "Sn": {"Vzz_1e21_V_per_m2": -19.3, "asymmetry": 0.17}, "S1": {"Vzz_1e21_V_per_m2": -6.03, "asymmetry": 0.45, "Vzz_axis": "along a", "isotope": "33S", "quadrupole_coupling_size_MHz": 10.1, "highest_NQR_line_MHz": 5.23}, "S2": {"Vzz_1e21_V_per_m2": -3.84, "asymmetry": 0.03, "Vzz_axis": "at 81° to its shortest bond (to Rh)", "isotope": "33S", "quadrupole_coupling_size_MHz": 6.44, "highest_NQR_line_MHz": 3.22}}}, "ground_state": {"method": "r²SCAN", "program": "dft", "energy_above_hull_meV_per_atom": 108, "magnetic_order": "none"}, "notes_on_the_results": {"notes": ["By Löwdin's projections, S1's p orbital along the axis of Vzz holds 1.54 electrons, and the two across it 1.45 each on average; S2's p orbital along the axis of Vzz holds 1.60 electrons, and the two across it 1.50 each on average. These counts move charge from anions to cations, so they compare only between sites with like neighbours, and to about 0.03 electron. In our tests an imbalance of under 0.2 electron followed the gradient poorly.", "At Ag, Rh and Sn, a coarser mesh of k-points may change the gradient by up to a quarter, or by 0.04 × 10²¹ V/m² where it is small."]}, "run_times": {"this_property": ["r²SCAN single point with electric field gradients, 2 runs (12 atoms): 12 s (432 k-points) and 17 s (900 k-points) on 16 vCPUs (AMD EPYC).", "r²SCAN single point (12 atoms, 432 k-points): 17 s on 16 vCPUs (AMD EPYC).", "Together these used 12 vCPU-minutes."]}}